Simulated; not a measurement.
{"formula": "CrCo2", "space_group": "Cmcm", "property": "magnetic ground state among collinear orders", "method": {"name": "r²SCAN", "program": "dft", "known_error": "On metals of V to Ni other than oxides and halides in our tests, it told rightly whether a magnet has a net moment or is an antiferromagnet in 82 of 96, made strong magnets' net moments 14% too large on average, and gave moments to 13 of 22 that have no magnetic order. Its competing phases and elements may have used any of our builds. Put on one zero, their energies agreed within 0.13 meV per atom in nine of ten, but about one magnetic run in fifty ended in another state."}, "notes": ["The moments are spins alone, and a site's is that within a sphere whose radius is about 0.4 of its atom's shortest bond.", "A label such as Co1 counts that element's sites, in the structure's order.", "Moments that are too large can reverse the polarisation's sign, as they do in iron.", "r²SCAN puts the magnetic metals Cr, Fe and Co too low in energy beside many of their compounds, so one that has been made can seem unstable, most of all where that element is among its competing phases.", "In our tests r²SCAN made most magnetic metals' net moments too large, a few by over half. A weak moment can be several times too large, and even a large one may not be real.", "r²SCAN's large moments on Cr made several metals' volumes over 5% too large in our tests."], "caution": "Some of these results are doubtful; see the notes after them.", "structure": {"cell": {"a": 3.649, "b": 10.923, "c": 3.476}, "sites": [["Cr", "4c", 0, 0.0842, 0.25], ["Co", "4c", 0, 0.4121, 0.25], ["Co", "4c", 0, 0.7502, 0.25]], "relaxed_in": "r²SCAN", "starting_structure": "a calculated one from the Alexandria database"}, "values": {"magnetic_order": "ferrimagnetic", "kind_of_order_is_decided_in_this_method": true, "net_moment_μB_per_formula_unit": 3.16, "magnetisation_T": 1.06, "site_moments_μB": {"Cr": [2.42, -2.58], "Co1": [1.78, 1.69], "Co2": 1.75}, "spin_polarisation_at_fermi_level_percent": -17, "list_of_orders": [{"order": "the ground state's order (spins opposed in none of the Co1–Co2 pairs at 2.48 Å, half of the Co2–Cr pairs at 2.51 Å and half of the Co1–Cr pairs at 2.52 Å)", "energy_meV_per_magnetic_atom": -90}, {"order": "spins opposed in none of the Co1–Co2 pairs at 2.48 Å, all of the Co2–Cr pairs at 2.51 Å and none of the Co1–Cr pairs at 2.52 Å", "energy_meV_per_magnetic_atom": -32}, {"order": "parallel spins (0.4 μB on Cr)", "energy_meV_per_magnetic_atom": 0}, {"order": "spins opposed in all of the Co1–Co2 pairs at 2.48 Å, all of the Co2–Cr pairs at 2.51 Å and all of the Co1–Cr pairs at 2.52 Å (1.1 to 1.4 μB on Co)", "energy_meV_per_magnetic_atom": 4.2}, {"order": "Co opposed to Cr (spins opposed in none of the Co1–Co2 pairs at 2.48 Å, all of the Co2–Cr pairs at 2.51 Å and all of the Co1–Cr pairs at 2.52 Å)", "energy_meV_per_magnetic_atom": 5.1}]}, "ground_state": {"method": "r²SCAN", "program": "dft", "energy_above_hull_meV_per_atom": 212}, "notes_on_the_results": {"notes": ["By their coarse meshes of k-points, the list's energies can be several meV off.", "The polarisation is averaged over about 0.1 eV, and is negative since it favours the minority spin.", "Spins are parallel out to 2.48 Å, and opposed in half of the Co2–Cr pairs at 2.51 Å and in half of the Co1–Cr pairs at 2.52 Å.", "This is the lowest state found from 58 collinear starts. The list's distances and energies, per Cr or Co atom, are from rougher runs with fewer k-points, on one structure close to the final one. With the two compared states relaxed and with the full k-points, this state lies 68 meV per Cr or Co atom below parallel spins. The list leaves out further states, from +13.4 up.", "By our own fit to the orders' energies, the couplings compete. So a non-collinear order, which this search leaves out, may be lower.", "In its magnetic order, a distortion shifts atoms by up to 0.04 Å, which is averaged out in the structure that is given."]}}